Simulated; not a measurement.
{"material": "amorphous Hf₅₃La₁₉Y₁₉Si₉ oxide", "family": "amorphous high-κ oxides", "design": {"base": "Hf", "second": "La", "second_percent": 19, "third": "Si", "third_percent": 9, "fourth": "Y", "fourth_percent": 19, "nitrogen": 0}, "nominal_atomic_percent": {"Hf": 18.86, "La": 6.76, "O": 64.41, "Si": 3.2, "Y": 6.76}, "method": "One cell of this glass, which learned potentials quenched from the melt and DFT then relaxed. One cell's values scatter about the glass's. Springs kept the hot anions from pairing. So fast a quench leaves more disorder than a real glass has, and the composition may really crystallise or unmix. VASP then calculated the cells in r²SCAN+rVV10 at one k-point, without spin. A learned potential proposes how the ions follow a strain or a field, and directions in which it slides are pinned. That can leave one cell's modulus a fifth too high. The moduli are Voigt's averages, an upper bound. Neighbours are counted within 1.32 times the cation's usual distance to its three nearest anions, and their means are over the cations. The mean bond length averages each kind of bond's median. The formation energy is from the elements' crystals and molecules, with no correction. The electrons' responses are plain r²SCAN's. The spectrum is of independent electrons on a finer mesh, with the empty bands raised by HSE06's shift. Tauc's line is fitted where α is 30,000 to 200,000 per cm, and no gap is given where it ends well below the cells' lowest transitions. The index is at 633 nm, from ε∞ in a finite field, with that spectrum's dispersion.", "check_against_measurements": {"summary": "Against measurements on dense films and bulk glasses of oxides and oxynitrides, this method's mean error, and its root-mean-square error in a change, were: density 1% low and 5% (45 cases); Young's modulus 18% low and 21% (29 cases); index 1% high and 3% (34 cases); dielectric constant κ 3% low and 37% (76 cases); Tauc gap 13% low and 23% (31 cases, and 1 with no value). Over amorphous materials of all sorts, they were 1% high and 2% for 50 bond lengths, and 1% high and 13% for 53 coordination numbers. No formation energy or thermal conductivity was compared.", "properties": {"density": {"bar": "met", "least_change_taken_as_resolved": "12%"}, "Young's modulus": {"bar": "missed, with an error in a change of 21% (23% among films), against a bar of 11% and 64% for predicting no change", "least_change_taken_as_resolved": "26%"}, "refractive index": {"bar": "missed, with an error in a change of 4.1% among films, against a bar of 3.5% and 19% for predicting no change", "least_change_taken_as_resolved": "7%"}, "dielectric constant κ": {"bar": "missed, with an error in a change of 37% (45% among films), against a bar of 15% and 90% for predicting no change", "least_change_taken_as_resolved": "57%"}, "Tauc gap": {"bar": "missed, with an error in a change of 23%, against a bar of 9% and 39% for predicting no change", "least_change_taken_as_resolved": "26%"}, "mean bond length": {"bar": "missed, with an error in a change of 2.7% among films, against a bar of 2% and 22% for predicting no change", "least_change_taken_as_resolved": "4%"}, "mean coordination number": {"bar": "missed, with an error in a change of 13% (15% among films), against a bar of 10% and 69% for predicting no change", "least_change_taken_as_resolved": "17%"}}}, "atoms_in_the_cell": {"Hf": 19, "La": 7, "O": 65, "Si": 3, "Y": 7}, "density_g_per_cm3": 7.419, "youngs_modulus_gpa": 119.766, "mean_coordination": 6.25, "mean_bond_length_angstrom": 2.191, "formation_energy_ev_per_atom": -3.711, "static_dielectric_constant": 21.124, "refractive_index": 2.02, "tauc_gap_ev": 5.427, "bulk_modulus_gpa": 108.664, "shear_modulus_gpa": 45.493, "electronic_dielectric_constant": 3.969, "hse06_gap_between_levels_at_gamma_ev": 5.234, "failures": [], "structure_from_the_learned_potential": {"cubic_cell_side_angstrom": 11.128, "positions_angstrom": {"Hf": [[4.391, 6.946, 8.09], [8.047, 0.791, 5.773], [6.397, 4.296, 10.818], [0.002, 0.783, 3.584], [3.636, 1.024, 1.976], [8.64, 10.726, 8.96], [5.207, 9.841, 7.652], [8.99, 3.402, 3.711], [3.102, 4.017, 7.605], [8.563, 4.558, 7.339], [8.265, 9.535, 1.398], [3.401, 1.687, 9.894], [6.633, 1.054, 0.423], [0.33, 0.103, 0.342], [9.297, 2.922, 10.373], [3.777, 4.996, 4.587], [3.458, 5.432, 10.833], [9.702, 7.622, 7.711], [6.468, 2.133, 8.317]], "La": [[3.399, 1.149, 6.07], [1.487, 9.709, 8.683], [1.945, 8.974, 5.345], [5.804, 9.591, 3.783], [0.407, 5.177, 9.217], [4.403, 9.157, 0.389], [0.127, 1.863, 6.934]], "O": [[8.511, 7.585, 6.004], [4.78, 2.723, 7.588], [5.301, 8.524, 9.311], [3.217, 7.242, 0.57], [3.924, 5.739, 6.524], [9.591, 4.008, 5.526], [5.986, 7.809, 6.929], [3.179, 3.749, 9.658], [4.924, 4.854, 0.945], [5.544, 2.168, 1.859], [1.782, 5.011, 0.658], [7.389, 10.247, 10.73], [8.824, 8.05, 2.687], [10.54, 4.76, 3.051], [7.7, 2.929, 0.575], [2.727, 6.098, 8.919], [2.856, 2.356, 0.693], [7.05, 5.448, 6.325], [3.26, 3.396, 5.661], [4.483, 1.498, 3.887], [7.861, 4.862, 2.95], [7.952, 1.345, 9.758], [2.034, 4.774, 3.657], [4.196, 0.109, 8.564], [9.391, 0.302, 7.208], [3.915, 6.687, 3.415], [10.965, 2.011, 10.981], [10.47, 10.772, 9.651], [7.901, 10.191, 4.793], [1.408, 0.816, 2.055], [10.342, 5.818, 7.123], [8.497, 6.205, 8.714], [7.715, 2.615, 6.833], [10.134, 4.528, 0.06], [6.29, 8.295, 1.5], [2.076, 0.175, 10.359], [7.151, 2.161, 4.112], [5.371, 5.824, 9.581], [9.931, 10.665, 1.618], [7.405, 5.876, 0.428], [0.012, 8.587, 6.723], [8.276, 8.852, 8.484], [9.645, 1.46, 4.866], [5.309, 4.089, 3.691], [1.619, 10.824, 6.733], [4.645, 0.385, 0.28], [2.239, 2.05, 8.104], [1.204, 4.291, 7.089], [6.769, 0.14, 7.548], [1.208, 1.681, 4.818], [7.459, 3.841, 9.086], [9.206, 8.211, 11.123], [5.513, 2.383, 10.192], [4.618, 10.176, 5.75], [10.016, 3.404, 8.534], [6.994, 10.98, 2.056], [3.337, 8.59, 7.555], [0.777, 9.234, 0.08], [0.231, 10.044, 4.186], [0.083, 6.989, 1.022], [6.443, 7.292, 4.393], [10.165, 2.277, 2.509], [11.065, 7.581, 9.424], [3.819, 10.177, 2.49], [0.659, 7.25, 4.28]], "Si": [[6.973, 6.996, 5.887], [10.844, 8.043, 11.008], [5.711, 2.522, 3.442]], "Y": [[0.294, 5.208, 5.133], [1.88, 6.586, 2.336], [6.068, 6.152, 2.481], [0.768, 3.31, 1.512], [9.726, 8.695, 4.521], [9.316, 5.993, 1.654], [7.25, 7.479, 9.96]]}}, "structure_relaxed_by_dft": {"cubic_cell_side_angstrom": 11.1, "positions_angstrom": {"Hf": [[4.37, 6.943, 8.059], [8.043, 0.774, 5.766], [6.377, 4.278, 10.786], [11.088, 0.759, 3.548], [3.619, 1.027, 1.995], [8.614, 10.695, 8.922], [5.228, 9.822, 7.637], [8.975, 3.374, 3.703], [3.099, 4.046, 7.58], [8.534, 4.506, 7.334], [8.253, 9.516, 1.402], [3.392, 1.699, 9.881], [6.613, 1.051, 0.431], [0.363, 0.111, 0.339], [9.276, 2.885, 10.36], [3.736, 4.984, 4.538], [3.45, 5.425, 10.795], [9.663, 7.578, 7.686], [6.409, 2.091, 8.298]], "La": [[3.401, 1.173, 6.075], [1.408, 9.666, 8.636], [1.977, 8.936, 5.311], [5.796, 9.552, 3.772], [0.389, 5.149, 9.24], [4.378, 9.155, 0.389], [0.127, 1.874, 6.892]], "O": [[8.488, 7.559, 5.981], [4.789, 2.805, 7.513], [5.276, 8.512, 9.297], [3.206, 7.231, 0.564], [3.88, 5.771, 6.467], [9.591, 3.942, 5.534], [5.981, 7.788, 6.924], [3.161, 3.744, 9.626], [4.896, 4.834, 0.944], [5.539, 2.175, 1.857], [1.73, 5.009, 0.58], [7.372, 10.231, 10.714], [8.787, 8.019, 2.681], [10.5, 4.734, 3.072], [7.674, 2.91, 0.585], [2.721, 6.071, 8.875], [2.848, 2.372, 0.71], [7.042, 5.416, 6.306], [3.173, 3.426, 5.63], [4.471, 1.518, 3.893], [7.823, 4.832, 2.952], [7.922, 1.337, 9.733], [2.025, 4.714, 3.527], [4.365, 0.244, 8.542], [9.411, 0.284, 7.18], [3.86, 6.713, 3.431], [10.968, 2.016, 10.961], [10.442, 10.76, 9.635], [7.895, 10.147, 4.775], [1.422, 0.806, 2.045], [10.291, 5.781, 7.091], [8.481, 6.162, 8.716], [7.69, 2.572, 6.826], [10.063, 4.521, 0.052], [6.265, 8.29, 1.494], [2.105, 0.14, 10.317], [7.134, 2.163, 4.123], [5.354, 5.806, 9.549], [9.935, 10.637, 1.638], [7.368, 5.864, 0.449], [0.024, 8.561, 6.735], [8.242, 8.816, 8.467], [9.625, 1.443, 4.825], [5.29, 4.096, 3.685], [1.638, 10.802, 6.696], [4.62, 0.403, 0.298], [2.26, 2.038, 8.081], [1.179, 4.274, 7.111], [6.82, 0.108, 7.516], [1.211, 1.679, 4.768], [7.419, 3.807, 9.059], [9.173, 8.218, 11.09], [5.481, 2.389, 10.171], [4.632, 10.169, 5.744], [9.982, 3.366, 8.521], [6.983, 10.966, 2.069], [3.343, 8.616, 7.562], [0.784, 9.209, 0.075], [0.257, 9.999, 4.169], [0.059, 6.974, 1.034], [6.408, 7.264, 4.38], [10.132, 2.266, 2.472], [11.023, 7.556, 9.403], [3.783, 10.159, 2.511], [0.675, 7.205, 4.284]], "Si": [[6.953, 6.965, 5.868], [10.807, 8.027, 10.984], [5.704, 2.532, 3.438]], "Y": [[0.305, 5.159, 5.146], [1.857, 6.582, 2.311], [6.049, 6.138, 2.461], [0.811, 3.325, 1.578], [9.718, 8.657, 4.506], [9.278, 5.955, 1.657], [7.216, 7.453, 9.946]]}}, "run_times": ["melt and quench on the learned potential PET-MAD-S 1.6 (with VASP's single points, to correct its pressure), 6 runs (99 to 101 atoms): 6,618 to 9,684 s each on 4 vCPUs (AMD EPYC).", "r²SCAN+rVV10 relaxation in VASP, 6 runs (99 to 101 atoms): 591 to 2,462 s each on 16 vCPUs (AMD EPYC).", "r²SCAN response to a field in VASP, 4 runs (99 to 101 atoms): 1,670 to 2,593 s each on 16 vCPUs (AMD EPYC, Intel Xeon).", "r²SCAN+rVV10 force constants in VASP, 4 runs (99 to 101 atoms): 773 to 1,478 s each on 16 vCPUs (AMD EPYC, Intel Xeon).", "r²SCAN+rVV10 elastic constants in VASP, with no result: 1,871 s on 16 vCPUs (Intel Xeon).", "HSE06 levels in VASP, 4 runs (99 to 101 atoms): 230 to 566 s each on 16 vCPUs (AMD EPYC, Intel Xeon).", "r²SCAN optical spectrum in VASP, 4 runs (99 to 101 atoms): 809 to 1,295 s each on 16 vCPUs (AMD EPYC).", "r²SCAN+rVV10 elastic constants in VASP, 5 runs (99 to 101 atoms): 1,242 to 2,901 s each on 16 vCPUs (AMD EPYC, Intel Xeon)."]}